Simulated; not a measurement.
{"formula": "La3Pt4Ge4", "space_group": "Immm", "property": "plasma frequency and Fermi velocity", "method": {"name": "r²SCAN", "program": "The DFT code and BoltzTraP2 26.3.1", "known_error": "In our tests on 28 metals, its plasma frequencies missed the measured ones by 13% in the median and were mostly too high, most of all in the magnets Fe and FeSn, at 1.7 and 2.6 times the measured."}, "notes": ["BoltzTraP2 interpolated the bands from 3049 irreducible k-points. The sums over the Fermi surface are at 300 K, without spin–orbit coupling. The plasma frequency is Drude's, unscreened. All electrons are taken to have one mean free path λ, which isn't calculated. Correlations that make electrons heavier are left out."], "structure": {"cell": {"a": 4.301, "b": 4.371, "c": 25.036}, "sites": [["La", "2a", 0, 0, 0], ["La", "4j", 0.5, 0, 0.3525], ["Pt", "4i", 0, 0, 0.247], ["Pt", "4j", 0.5, 0, 0.0972], ["Ge", "4i", 0, 0, 0.4496], ["Ge", "4j", 0.5, 0, 0.1963]], "relaxed_in": "r²SCAN", "starting_structure": "a calculated one from the Open Quantum Materials Database"}, "values": {"plasma_frequency_eV": 3.54, "rms_fermi_velocity_1e5_m_per_s": 4.25, "resistivity_times_mean_free_path_1e-16_ohm_m2": 17.7, "lowest_plasma_frequency_eV": 3.07, "highest_plasma_frequency_eV": 3.97, "resistivity_times_mean_free_path_along_best_axis_1e-16_ohm_m2": 13.7, "resistivity_times_mean_free_path_along_worst_axis_1e-16_ohm_m2": 25.9}, "ground_state": {"method": "r²SCAN", "program": "dft", "energy_above_hull_meV_per_atom": 28, "magnetic_order": "none"}, "notes_on_the_results": {"notes": ["The plasma frequency is 3.97 eV along a, 3.52 along b and 3.07 along c, with a root mean square of 3.54. On their own k-mesh, these sums have 0.57 states per eV and atom at the Fermi level.", "The resistivity times λ is 13.7 × 10⁻¹⁶ Ω m² along a, 17.3 along b and 25.9 along c, with a harmonic mean of 17.7."]}, "run_times": {"this_property": ["r²SCAN single point with band energies, 11 runs (11 atoms, 200 k-points): from 14 s (bands at 75 k-points) to 77 s (bands at 1,017 k-points) on 16 vCPUs, summing to 6.0 min.", "BoltzTraP2, band interpolation and Boltzmann transport, 5 runs (11 atoms): from 3 s (8 bands, 75 irreducible k-points) to 68 s (8 bands, 3,049 irreducible k-points) on 4 vCPUs (AMD EPYC), summing to 91 s.", "Together these used 1.7 vCPU-hours."]}}